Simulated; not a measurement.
{"formula": "Ba2NiSi3", "space_group": "P-62m", "property": "plasma frequency and Fermi velocity", "method": {"name": "r²SCAN", "program": "The DFT code and BoltzTraP2 26.3.1", "known_error": "In our tests on 28 metals, its plasma frequencies missed the measured ones by 13% in the median and were mostly too high, most of all in the magnets Fe and FeSn, at 1.7 and 2.6 times the measured."}, "notes": ["BoltzTraP2 interpolated the bands from 130 irreducible k-points. The sums over the Fermi surface are at 300 K, without spin–orbit coupling. The plasma frequency is Drude's, unscreened. All electrons are taken to have one mean free path λ, which isn't calculated. Correlations that make electrons heavier are left out."], "structure": {"cell": {"a": 11.429, "c": 3.89}, "sites": [["Ba", "3f", 0.2874, 0, 0], ["Ba", "3f", 0.6178, 0, 0], ["Ni", "1a", 0, 0, 0], ["Ni", "2c", "1/3", "2/3", 0], ["Si", "3g", 0.8777, 0, 0.5], ["Si", "6k", 0.2207, 0.5381, 0.5]], "relaxed_in": "r²SCAN", "starting_structure": "a measured one from the Crystallography Open Database"}, "values": {"plasma_frequency_eV": 2.69, "rms_fermi_velocity_1e5_m_per_s": 3.96, "resistivity_times_mean_free_path_1e-16_ohm_m2": 30.1, "lowest_plasma_frequency_eV": 1.35, "highest_plasma_frequency_eV": 4.25, "resistivity_times_mean_free_path_along_best_axis_1e-16_ohm_m2": 13.4, "resistivity_times_mean_free_path_along_worst_axis_1e-16_ohm_m2": 78.5}, "ground_state": {"method": "r²SCAN", "program": "dft", "energy_above_hull_meV_per_atom": 2, "magnetic_order": "none"}, "notes_on_the_results": {"notes": ["The plasma frequency is 1.35 eV in the ab plane and 4.25 along c, with a root mean square of 2.69.", "The resistivity times λ is 78.5 × 10⁻¹⁶ Ω m² in the ab plane and 13.4 along c, with a harmonic mean of 30.1."]}, "run_times": {"this_property": ["r²SCAN single point with band energies, 5 runs (18 atoms, 160 k-points): from 16 s (bands at 28 k-points) to 58 s (bands at 320 k-points) on 16 vCPUs (AMD EPYC), summing to 3.2 min.", "BoltzTraP2, band interpolation and Boltzmann transport, 3 runs (18 atoms, 6 bands): from 3 s (28 irreducible k-points) to 3 s (130 irreducible k-points) on 4 vCPUs (AMD EPYC), summing to 9 s.", "Together these used 53 vCPU-minutes."]}}